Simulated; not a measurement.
{"material": "amorphous ZrSiO₄", "defect": "C in place of Si", "method": "These results are calculated by density functional theory, in the hybrid HSE06 unless a key names another functional. The film is modelled by 6 periodic cells, with no surface, which were chosen from 8 for a low energy, a wide gap and few dangling bonds. First the learned potential PET-MAD-S 1.6 quenched them from the melt at about 70 K/ps, with springs to keep hot anions from pairing. r²SCAN then aged each by keeping whichever of over 100 local disturbances lowered it, and r²SCAN+rVV10 relaxed it to zero stress. Plain r²SCAN then relaxed its atoms once more. Each site is a random Si atom of a cell. The film only relaxes about the defect, and isn't melted or annealed with it, so an impurity that was there during growth may be bonded otherwise. Our plane-wave PAW DFT code relaxed each charge at fixed volume and spin, first in r²SCAN (500 eV) from distorted starts and from the neighbouring charges' structures, and then in HSE06 (450 eV) from the best of those, at Γ. Spin–orbit coupling and zero-point motion are left out. Charged cells have Kumagai and Oba's correction, and vertical levels that of Gake et al., both in our own code, with the film's dielectric constants from perturbation theory in r²SCAN, at Γ in one to three of its cells.", "known_error": "In our tests, mostly on vacancies, H and main-group guests in oxides and nitrides, a site's thermodynamic level in HSE06 moved by 0.05 eV in VASP at the same structures (root mean square), by 0.2 in a cell four times as large, and by 0.2 with 60% more starts, which moved a mean of six sites by 0.1. Most hardly moved, and a few by 1 eV or more. Those starts moved HSE06's vertical levels by 0.4 eV, and formation energies in both HSE06 and r²SCAN by 0.2, apart from two sites in Si₃N₄. Where we compared them, HSE06's gaps of such cells lay from about 1.5 eV under measured ones (SiO₂ and AlN) to about 1 over (Nb₂O₅), so whether a level near an edge is in a real film's gap isn't settled.", "check_against_measurements": "In HSE06, eleven vertical levels in amorphous oxides were 0.9 eV from measured absorption, photoemission and detrapping energies (root mean square), which misses our bar of 0.6, though an absorption also has the attraction that these leave out. The error in a change was 1.2 eV, against 2.1 for predicting none. HSE06's thermodynamic levels in two silicate glasses failed against redox potentials in melts: under 80% of pairs were in order, and changes were worse than predicting none. A melt compensates each charge and these cells don't, and the errors follow the defect's charge, by about 1 eV for each unit.", "definitions": "A level is the Fermi level at which two relaxed charges are equal in energy, whatever barrier lies between them. A vertical level keeps the atoms of its first charge, and has no attraction between electron and hole. Each method's edges are its own highest filled and lowest empty levels of the same cell with nothing added. They can be tail states, and they and the film's own traps can lie on the miscoordinated atoms that a fast quench leaves. U is the level at which a charge gains an electron less that at which it loses one. It is given only at sites where every carrier is on or beside the defect, and the spin on the C changes in both steps with no bond between anions made or broken, so its mean needn't be the difference of the mean levels. A carrier counts as spread if under about half of it lies in a sphere of 15 atoms' volume. So small a cell can't hold a shallow, hydrogen-like state. A state with no unpaired electron is spin-restricted. Each method has its own state of each charge, which is the lowest that it found, except that one with a spread carrier has to be 0.7 eV lower to count, and one with a carrier trapped elsewhere 0.5 eV. Charges that weren't tried can be lower, as the film itself can trap further carriers. A bond is any contact within 0.45 Å of the covalent radii's sum that no third atom bridges at over 80°. Formation energies have the Fermi level at the method's own valence edge, and exchange atoms with graphite and Si. They leave out what the glass itself gained, where undoing the defect shows a gain. If the C held all the change, its formal valence would be the charge plus 4. An atom's spin or share is that in its Voronoi cell.", "charges_tried": ["+1", "0", "−1", "−2"], "site": "5 of 6", "place_angstrom": [3.2, 3.25, 7.83], "bonds_of_the_Si_that_was_there_in_r2scan": "O at 1.59, O at 1.59, O at 1.63, O at 1.68 Å", "the_host_cells_atoms_by_number_of_bonds_in_r2scan": {"O": {"2": 34, "3": 36, "4": 2}, "Si": {"4": 16, "5": 2}, "Zr": {"5": 5, "6": 8, "7": 3, "8": 2}}, "structure_before_relaxing_made_from_the_r2scan_host": {"lattice_angstrom": [[11.803, -0.205, 0.02], [-0.202, 11.29, 0.054], [0.018, 0.055, 11.088]], "positions_angstrom": {"O1": [4.84, 5.66, 4.87], "O2": [3.04, 10.7, 7.77], "O3": [6.92, 8.67, 2.44], "O4": [7.75, 3.06, 1.81], "O5": [8.9, 2.7, 4.24], "O6": [6.62, 10.91, 5.34], "O7": [11.42, 4.5, 10.16], "O8": [1.6, 6.0, 0.35], "O9": [10.36, 0.57, 4.8], "O10": [9.71, 6.46, 0.41], "O11": [6.8, 9.79, 11.01], "O12": [1.65, 3.48, 7.23], "O13": [2.8, 0.0, 2.19], "O14": [5.56, 0.78, 7.35], "O15": [2.53, 6.04, 6.78], "O16": [4.6, 2.65, 2.06], "O17": [0.1, 8.46, 0.09], "O18": [9.66, 9.51, 0.78], "O19": [3.45, 1.85, 8.62], "O20": [-0.08, 5.3, 6.83], "O21": [6.94, 4.26, 6.98], "O22": [9.38, 7.53, 2.69], "O23": [0.31, 4.27, 1.89], "O24": [11.56, 6.36, 2.24], "O25": [3.39, 4.48, 8.83], "O26": [10.3, 9.24, 7.21], "O27": [2.0, 6.81, 2.85], "O28": [7.68, 6.57, 7.93], "O29": [9.44, 4.84, 2.73], "O30": [5.14, 10.77, 2.9], "O31": [6.4, 9.01, 8.49], "O32": [1.45, 2.07, 1.13], "O33": [4.17, 3.37, 6.58], "O34": [1.29, 8.64, 7.42], "O35": [7.67, 7.07, 4.68], "O36": [1.55, 6.72, 8.95], "O37": [10.91, 10.2, 9.64], "O38": [3.96, 11.21, 5.28], "O39": [0.97, 7.35, 5.25], "O40": [2.26, 9.11, 3.93], "O41": [5.67, 1.91, 4.82], "O42": [4.54, 7.78, 3.48], "O43": [0.74, 11.01, 5.52], "O44": [7.66, 1.37, 10.82], "O45": [4.85, 11.05, 9.63], "O46": [0.52, 0.98, 3.12], "O47": [11.47, 2.11, 9.38], "O48": [3.8, 9.2, 0.56], "O49": [2.64, 4.49, 2.29], "O50": [7.05, 4.51, 3.92], "O51": [8.62, 11.03, 8.54], "O52": [10.36, 7.45, 4.99], "O53": [7.32, 6.33, 1.58], "O54": [0.27, 10.95, 0.82], "O55": [6.78, 4.69, 9.61], "O56": [3.39, 8.17, 6.28], "O57": [9.96, 2.01, 0.9], "O58": [9.12, 4.36, 8.5], "O59": [11.32, 9.68, 3.53], "O60": [10.05, 2.44, 6.69], "O61": [8.86, 8.61, 9.33], "O62": [8.16, 0.5, 2.21], "O63": [6.96, 7.34, 10.33], "O64": [5.2, 5.21, 2.16], "O65": [3.73, 7.69, 8.8], "O66": [4.67, 6.9, 11.0], "O67": [8.72, 9.48, 4.32], "O68": [11.48, 2.94, 4.62], "O69": [10.67, 6.86, 8.58], "O70": [4.23, 4.42, 11.19], "O71": [2.75, 2.14, 4.15], "O72": [1.81, 4.79, 4.79], "Si73": [9.73, 9.84, 8.59], "Si74": [7.65, 4.94, 8.26], "Si75": [4.25, 0.46, 8.34], "Si76": [2.5, 7.51, 7.68], "Si77": [9.95, 6.15, 1.97], "Si78": [5.6, 0.52, 5.74], "Si79": [1.34, 0.57, 1.73], "Si80": [8.29, 3.77, 3.19], "Si81": [4.1, 4.13, 1.69], "Si82": [11.12, 9.65, 0.08], "Si83": [11.67, -0.24, 4.31], "Si84": [10.16, 2.16, 5.12], "Si85": [7.5, 7.87, 8.85], "Si86": [8.97, 7.92, 4.28], "Si87": [8.39, 1.69, 1.14], "Si88": [1.3, 5.62, 1.9], "Si89": [1.41, 4.88, 6.36], "Zr90": [2.38, 10.02, 6.02], "Zr91": [6.99, 11.2, 9.65], "Zr92": [3.08, 6.81, 4.72], "Zr93": [0.36, 8.09, 3.58], "Zr94": [11.3, 7.53, 6.87], "Zr95": [6.24, 6.6, 3.38], "Zr96": [5.0, 8.76, 10.14], "Zr97": [8.11, 8.26, 0.83], "Zr98": [10.86, 3.55, 8.13], "Zr99": [7.22, 10.44, 3.47], "Zr100": [1.23, 3.14, 3.44], "Zr101": [3.76, 9.4, 2.48], "Zr102": [5.73, 3.96, 5.52], "Zr103": [11.62, 2.78, 11.2], "Zr104": [4.21, 1.22, 3.32], "Zr105": [3.13, 5.95, 10.06], "Zr106": [11.59, 6.54, 10.23], "Zr107": [6.14, 5.48, 0.19], "C108": [3.2, 3.25, 7.83]}}, "gap_in_hse06_ev": 5.63, "gap_in_r2scan_ev": 4.43, "levels": [{"charges": "+1/0", "above_valence_edge_in_hse06_ev": 0.67, "below_conduction_edge_in_hse06_ev": 4.96, "above_valence_edge_in_r2scan_ev": -0.06, "notes_on_hse06": ["Here the spin changes on the atoms beside the C, and hardly on the C itself."]}, {"charges": "0/−1", "above_valence_edge_in_hse06_ev": 4.93, "below_conduction_edge_in_hse06_ev": 0.7, "above_valence_edge_in_r2scan_ev": 4.16, "notes_on_hse06": ["Here a carrier lies mainly on the film's atoms beyond the defect's first neighbours at charge −1, in a trap that the film has anyway or that the defect made."]}, {"charges": "−1/−2", "above_valence_edge_in_hse06_ev": 3.49, "below_conduction_edge_in_hse06_ev": 2.14, "above_valence_edge_in_r2scan_ev": 2.37, "notes_on_hse06": ["Here a carrier lies mainly on the film's atoms beyond the defect's first neighbours at charge −1, in a trap that the film has anyway or that the defect made."]}, {"charges": "0/−2", "above_valence_edge_in_hse06_ev": 4.21, "below_conduction_edge_in_hse06_ev": 1.42, "above_valence_edge_in_r2scan_ev": 3.27}], "vertical_levels": [{"from_charge": "+1", "to_charge": "0", "above_valence_edge_in_hse06_ev": 2.57, "below_conduction_edge_in_hse06_ev": 3.06}, {"from_charge": "−2", "to_charge": "−1", "above_valence_edge_in_hse06_ev": 0.56, "below_conduction_edge_in_hse06_ev": 5.06}], "states_in_hse06": [{"charge": "+1", "unpaired_electrons": 1, "carriers": "on or beside the defect", "lowest_of_the_charges_tried_at_fermi_levels": "below 0.67 eV", "formation_energy_in_r2scan_ev": 5.41, "correction_included_in_hse06_ev": 0.09, "bonds_of_the_added_C": "O at 1.25, O at 1.27, O at 1.32 Å", "atoms_with_most_spin": [{"atom": "O12", "spin": 0.89, "from_the_added_atom_angstrom": 2.7, "bonds": "Si at 1.71, Zr at 2.50 Å"}], "other_minima": [{"uncorrected_energy_over_this_in_hse06_ev": -0.3, "unpaired_electrons": 1, "carriers": "some trapped elsewhere in the film"}], "unpaired_electrons_tried_in_either_method": [1], "starts": {"HSE06": 3, "r²SCAN": 12}, "largest_force_ev_per_angstrom": 0.034, "relaxed_positions_of_atoms_that_moved_over_0.15_angstrom": {"O2": [2.97, 10.99, 7.77], "O6": [6.65, 11.04, 5.26], "O12": [1.31, 3.52, 7.06], "O19": [3.82, 2.06, 8.81], "O20": [-0.17, 5.48, 6.8], "O25": [3.19, 4.17, 8.75], "O33": [4.34, 3.35, 7.06], "O41": [5.55, 2.0, 4.86], "Si89": [1.28, 5.02, 6.25], "C108": [3.8, 3.22, 8.18]}}, {"charge": "0", "unpaired_electrons": 0, "lowest_of_the_charges_tried_at_fermi_levels": "above 0.67 eV and below 4.21 eV", "formation_energy_in_r2scan_ev": 5.35, "bonds_of_the_added_C": "O at 1.25, O at 1.25, O at 1.32 Å", "unpaired_electrons_tried_in_either_method": [0], "starts": {"HSE06": 2, "r²SCAN": 10}, "largest_force_ev_per_angstrom": 0.017, "relaxed_positions_of_atoms_that_moved_over_0.15_angstrom": {"O2": [2.94, 11.03, 7.73], "O12": [1.09, 3.67, 7.24], "O19": [3.85, 2.1, 8.79], "O20": [-0.24, 5.67, 6.7], "O25": [3.47, 4.27, 8.72], "O32": [1.43, 2.01, 0.91], "O33": [4.28, 3.27, 6.94], "O39": [1.01, 7.53, 5.25], "O47": [11.31, 2.04, 9.4], "O58": [9.21, 4.42, 8.38], "O69": [10.74, 7.05, 8.65], "Si89": [1.21, 5.01, 6.39], "Zr98": [10.97, 3.45, 8.06], "C108": [3.87, 3.24, 8.13]}}, {"charge": "−1", "unpaired_electrons": 1, "carriers": "some trapped elsewhere in the film", "formation_energy_in_r2scan_ev": 9.52, "correction_included_in_hse06_ev": 0.19, "bonds_of_the_added_C": "O at 1.25, O at 1.26, O at 1.32 Å", "atoms_with_most_spin": [{"atom": "Zr96", "spin": 0.62, "from_the_added_atom_angstrom": 6.0, "bonds": "O at 2.00, O at 2.15, O at 2.18, O at 2.18, O at 2.34, O at 2.36 Å"}], "unpaired_electrons_tried_in_either_method": [1], "starts": {"HSE06": 2, "r²SCAN": 17}, "largest_force_ev_per_angstrom": 0.015, "relaxed_positions_of_atoms_that_moved_over_0.15_angstrom": {"O2": [2.96, 11.06, 7.73], "O10": [9.81, 6.31, 0.45], "O11": [6.82, 9.69, 11.12], "O12": [1.1, 3.65, 7.23], "O19": [3.82, 2.16, 8.76], "O20": [-0.25, 5.64, 6.71], "O25": [3.48, 4.34, 8.69], "O31": [6.36, 8.88, 8.61], "O32": [1.42, 2.02, 0.95], "O33": [4.24, 3.33, 6.91], "O39": [1.0, 7.51, 5.27], "O45": [4.89, 11.19, 9.58], "O47": [11.33, 2.04, 9.41], "O48": [3.68, 9.09, 0.67], "O63": [7.28, 7.13, 10.39], "O66": [4.79, 6.84, 10.78], "O69": [10.72, 7.02, 8.65], "Si75": [4.34, 0.63, 8.3], "Si89": [1.2, 4.99, 6.38], "Zr91": [7.01, 11.09, 9.78], "Zr96": [4.83, 8.91, 10.12], "C108": [3.85, 3.3, 8.1]}}, {"charge": "−2", "unpaired_electrons": 0, "carriers": "on or beside the defect", "lowest_of_the_charges_tried_at_fermi_levels": "above 4.21 eV", "formation_energy_in_r2scan_ev": 11.89, "correction_included_in_hse06_ev": 0.41, "bonds_of_the_added_C": "O at 1.25, O at 1.32, Zr at 2.40 Å", "unpaired_electrons_tried_in_either_method": [0, 2], "starts": {"HSE06": 1, "r²SCAN": 26}, "largest_force_ev_per_angstrom": 0.024, "relaxed_positions_of_atoms_that_moved_over_0.15_angstrom": {"O2": [3.02, 11.46, 7.81], "O3": [6.92, 8.5, 2.45], "O4": [7.75, 2.78, 2.02], "O5": [9.07, 2.72, 4.36], "O6": [6.69, 11.1, 5.22], "O7": [11.22, 4.58, 10.31], "O8": [1.64, 5.53, 0.29], "O9": [10.55, 0.57, 4.91], "O10": [9.6, 6.58, 0.48], "O11": [6.71, 9.67, 11.05], "O12": [1.57, 4.3, 8.15], "O13": [2.76, 0.12, 2.03], "O14": [5.7, 1.06, 7.2], "O15": [2.51, 6.49, 6.99], "O16": [4.62, 2.36, 1.88], "O17": [0.05, 8.44, 0.53], "O18": [9.5, 9.41, 0.83], "O19": [4.12, 2.4, 8.88], "O20": [-0.1, 5.53, 6.81], "O22": [9.65, 7.29, 3.02], "O23": [0.36, 3.96, 2.17], "O24": [11.58, 6.09, 1.9], "O25": [4.4, 6.42, 9.61], "O27": [1.85, 6.32, 3.0], "O28": [7.54, 6.6, 7.83], "O29": [9.39, 4.7, 2.61], "O30": [5.12, 10.55, 2.81], "O32": [1.37, 1.96, 0.67], "O33": [4.31, 3.62, 7.06], "O34": [1.27, 8.8, 7.39], "O35": [7.42, 6.92, 4.54], "O36": [1.76, 6.98, 9.35], "O37": [10.94, 9.99, 9.77], "O39": [0.73, 7.61, 4.96], "O40": [2.2, 8.83, 2.73], "O41": [5.6, 2.07, 4.75], "O42": [4.45, 7.57, 3.34], "O43": [1.01, 11.07, 5.37], "O44": [7.72, 1.23, 10.96], "O45": [5.09, 11.39, 9.54], "O47": [11.31, 2.23, 9.41], "O48": [3.66, 9.56, 0.05], "O49": [2.71, 4.18, 2.27], "O51": [8.73, 11.0, 8.65], "O52": [9.77, 7.13, 5.62], "O53": [7.24, 6.23, 1.41], "O54": [0.07, 10.95, 0.96], "O56": [3.28, 8.6, 5.53], "O57": [9.97, 1.87, 1.02], "O58": [9.1, 4.54, 8.47], "O60": [10.08, 2.49, 6.85], "O62": [8.25, 0.26, 2.29], "O63": [6.87, 7.31, 10.19], "O64": [5.23, 4.93, 1.95], "O65": [3.63, 8.65, 8.35], "O66": [4.91, 7.54, 11.84], "O67": [8.62, 9.25, 4.42], "O68": [11.65, 2.89, 4.94], "O69": [11.02, 7.02, 8.74], "O70": [4.08, 4.25, 11.06], "O72": [2.02, 4.74, 5.31], "Si75": [4.52, 0.87, 8.33], "Si76": [2.33, 7.79, 8.06], "Si78": [5.66, 0.69, 5.64], "Si79": [1.29, 0.66, 1.61], "Si80": [8.32, 3.64, 3.26], "Si81": [4.12, 3.83, 1.56], "Si82": [11.0, 9.59, 0.27], "Si83": [11.83, -0.2, 4.25], "Si84": [10.28, 2.14, 5.3], "Si86": [8.82, 7.67, 4.46], "Si87": [8.42, 1.49, 1.27], "Si88": [1.32, 5.27, 1.86], "Si89": [1.48, 5.17, 6.77], "Zr90": [2.51, 10.24, 6.31], "Zr91": [7.06, 11.08, 9.76], "Zr93": [0.44, 8.13, 3.07], "Zr95": [6.12, 6.47, 3.14], "Zr96": [4.86, 8.59, 10.0], "Zr97": [7.94, 8.13, 0.74], "Zr98": [10.86, 3.74, 8.23], "Zr99": [7.19, 10.25, 3.49], "Zr100": [1.44, 3.28, 3.87], "Zr101": [4.0, 9.06, 1.91], "Zr104": [4.15, 0.96, 3.18], "Zr105": [2.9, 5.18, 9.65], "Zr106": [11.64, 6.57, 10.48], "Zr107": [5.79, 5.65, -0.01], "C108": [4.03, 3.57, 8.29]}}]}